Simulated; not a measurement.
{"formula": "SrAg5F8", "space_group": "I-4m2", "property": "Bader charges", "method": {"name": "r²SCAN, with Bader's analysis of the density", "program": "our DFT code", "known_error": "In our tests on over 100 crystals, our DFT code's and VASP's mean charges of an element differed by 0.01 e in the median, and by about 0.3 e at most, in perchlorates, where our DFT code's match a calculation with all the electrons."}, "notes": ["Sites are numbered by element in the order of the structure's list, and are given only where an element's atoms differ by 0.05 e or more.", "A Bader charge is not an oxidation state: in a salt it's usually smaller, and in an alloy it also counts how the atoms share the space.", "Our own script averages the atoms' charges, and gives any maximum of the density on a bond between two like atoms of a non-metal or metalloid to those atoms.", "The remaining notes are on the crystal's structure and ground state.", "r²SCAN can choose the wrong magnetic order, or give one to a crystal that really has none."], "caution": "The crystal's structure or ground state is in some doubt; see the notes after the results.", "structure": {"cell": {"a": 7.262, "c": 7.909}, "sites": [["Ag", "2a", 0, 0, 0], ["Ag", "8i", 0.2609, 0, 0.3591], ["Sr", "2c", 0, 0.5, 0.25], ["F", "8i", 0.1857, 0, 0.6694], ["F", "8i", 0.2999, 0, 0.0279]], "relaxed_in": "r²SCAN", "starting_structure": "a calculated one from the Alexandria database"}, "values": {"mean_charges_e": {"Ag": 0.85, "Sr": 1.71, "F": -0.75}, "charges_of_unlike_sites_e": {"Ag1": 1.1, "Ag2": 0.79, "F1": -0.78, "F2": -0.72}, "mean_basin_volumes_Å3": {"Ag": 17.5, "Sr": 15.6, "F": 13.2}}, "ground_state": {"method": "r²SCAN", "program": "our DFT code", "energy_above_hull_meV_per_atom": 42, "magnetic_order": "antiferromagnetic"}, "notes_on_the_results": {"notes": ["The remaining notes are on the crystal's structure and ground state.", "Another structure of this formula, one from Alexandria in space group I-4, lies 10 meV per atom below the crystal.", "Without a U, the gap in r²SCAN of a compound with moments on an open d shell can be several times too narrow."]}, "run_times": {"this_property": ["Our DFT code, r²SCAN single point with Bader charges (28 atoms, 256 k-points, spin-polarised): 3.1 min on 16 vCPUs (AMD EPYC)."]}}